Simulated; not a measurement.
{"formula": "La2Ga3Ge", "space_group": "Pmm2", "property": "orbital make-up of the electronic states", "method": {"name": "r²SCAN, with Löwdin's projections of the states", "program": "our DFT code", "known_error": "In our tests on 61 crystals, our DFT code and VASP agreed within 0.05 eV on a centre and 1 point on a share nine times in ten, but another choice of orbitals often changes a share by 10 to 60% of itself, and typically moves a centre by 0.1 eV, or by 0.3 for an early metal's d and 0.7 for a metal's p."}, "notes": ["Our DFT code projects the states on free atoms' orbitals, made orthogonal by Löwdin's method, and our own script averages over energy, so counts and shares are approximate.", "A shell's centre is the mean energy of the middle 80% of its filled states, over all its element's atoms, and its marks are the means around their 10% and 90% points. Its count includes its share of the bonds, so a formally empty shell has one too.", "Energies are from the Fermi level, and states are counted down to −12 eV, or −17 for La 5d, Ga 4s, Ga 4p, Ge 4s and Ge 4p. A shell may have gaps between its marks, so its centre is a mean and needn't be a level. Weight in a distant band can pull a mark far out, and the centre too.", "Densities of states are of both spins, and are converged to about 5%, except beside narrow peaks and in dips. Those at the Fermi level are averaged over about 0.1 eV, so beside a steep edge they take in its tail.", "The rest of the states lies in shells that aren't named, such as most elements' outer s, or in no orbital, as between the atoms. Most metals' empty p shells aren't projected on, so their neighbours' counts and shares take in part of that weight.", "The d shell of La is wide enough to take in part of the neighbours' states, so its weight in the filled states and at the Fermi level can be too high.", "The f shell of La is empty in the free atom, so its count is mixed in from other states, and its weight in the filled states and at the Fermi level depends much on the projection."], "values": {"filled_shells": {"La 5d": {"electrons_per_atom": 2.1, "centre_eV": -1.9, "lower_mark_eV": -7.1, "upper_mark_eV": -0.3}, "La 4f": {"electrons_per_atom": 0.1, "centre_eV": -1.75, "lower_mark_eV": -5.4, "upper_mark_eV": -0.2}, "Ga 4s": {"electrons_per_atom": 1.0, "centre_eV": -7.03, "lower_mark_eV": -9.6, "upper_mark_eV": -3.7}, "Ga 4p": {"electrons_per_atom": 2.2, "centre_eV": -2.73, "lower_mark_eV": -7.5, "upper_mark_eV": -0.8}, "Ge 4s": {"electrons_per_atom": 1.2, "centre_eV": -9.12, "lower_mark_eV": -10.3, "upper_mark_eV": -5.0}, "Ge 4p": {"electrons_per_atom": 2.8, "centre_eV": -3.0, "lower_mark_eV": -6.7, "upper_mark_eV": -1.3}}, "states_at_the_fermi_level_per_eV_per_atom": 0.38, "mean_states_per_eV_per_atom_in_ranges_from_the_fermi_level": {"−1.5 to 0 eV": 0.56, "−0.3 to 0 eV": 0.38, "0 to 0.3 eV": 0.34, "0 to 1.5 eV": 0.5}, "shares_at_the_fermi_level_percent": {"La 5d": 65, "Ga 4p": 20, "La 4f": 6, "Ge 4p": 5, "Ga 4s": 1, "the rest": 3}, "states_at_the_fermi_level_per_eV_per_atom_of_its_element": {"La 5d": 0.73, "La 4f": 0.067, "Ga 4s": 0.011, "Ga 4p": 0.15, "Ge 4s": 0.008, "Ge 4p": 0.1}}, "structure": {"cell": {"a": 4.263, "b": 4.488, "c": 7.376}, "sites": [["La", "1a", 0, 0, 0], ["La", "1c", 0.5, 0, 0.4933], ["Ga", "1b", 0, 0.5, 0.3351], ["Ga", "1b", 0, 0.5, 0.6669], ["Ga", "1d", 0.5, 0.5, 0.8255], ["Ge", "1d", 0.5, 0.5, 0.1606]], "relaxed_in": "r²SCAN", "starting_structure": "a calculated one from the Alexandria database"}, "ground_state": {"method": "r²SCAN", "program": "our DFT code", "energy_above_hull_meV_per_atom": 0, "magnetic_order": "none"}, "notes_on_the_results": {"notes": ["Within 1.5 eV of the Fermi level the density of states, per eV and atom and averaged over about 0.1 eV, is highest (0.93) at +1.10 eV. Within 1.5 eV of the Fermi level it is lowest (0.18) at +0.55 eV."]}, "run_times": {"this_property": ["Our DFT code, r²SCAN single point with density of states (6 atoms, 320 k-points, 2,160-point k-mesh for the density of states): 32 s on 16 vCPUs (AMD EPYC)."]}}